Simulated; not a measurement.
{"material": "HfRh on In₂AsP(110)", "family": "metallic compounds on III–V and II–VI semiconductors", "design": {"semiconductor": "In2AsP", "face": "(110)", "contact": "HfRh"}, "name": "HfRh on In₂AsP(110)", "semiconductor": "In2AsP", "semiconductor_face": "(110)", "contact": "HfRh", "contact_structure": "relaxed from COD 1522742", "contact_space_group": "Pm-3m", "spin": "none, so any magnetic order is left out", "terminating_element": null, "segregated_element": null, "method": "Periodic cells of alternating semiconductor and contact, each with two interfaces and its own orientation of the contact, which takes the strain. The learned potential PET-MAD chose each cell's endings and arrangement. Our DFT code then relaxed all but the semiconductor's middle in r²SCAN (PAW, 480 eV). A barrier joins r²SCAN's Fermi level to the bulk's HSE06 band edges through the electrostatic potential in that middle, with spin–orbit coupling in the valence edge. It and the interface energy are means of the cell's two interfaces. The interface energy is against the bulk semiconductor and the strained contact, whose strain energy is the learned potential's, at the chemical potentials given, and against the pure element for any added atoms. A relaxation has settled once its forces are under 0.12 eV/Å and the next step promises under 0.03 eV, or once they are under 0.35 eV/Å and two steps have gained under 0.03 eV.", "check_against_measurements": {"summary": "This method failed its comparison with measurements on such contacts. Against 47 published barriers of cleanly laid contacts on III–V crystals, nearly all pure metals and two on an antimony-covered face, it was 0.30 eV off (root mean square), and 0.19 eV too low on average. The difference between two contacts on one crystal was 0.22 eV off, which is worse than the 0.17 eV of predicting none, though the difference between two semiconductors under one metal did beat that. These compounds, the ordered alloys and interface energies are unchecked. So these values are this method's, and aren't known to be a real contact's.", "properties": {}}, "notes": ["arsenic's chemical potential is against its layers as r²SCAN relaxed them, which lie much further apart than in grey arsenic", "every interface is clean and at 0 K; the search lets the outer 3 to 4 Å of each crystal mix, which for a reactive metal can take up most or all of the contact, as that may be only 11 Å thick", "the search is short and can miss the lowest arrangement, and the barriers have no image lowering or band bending", "the k-mesh is shifted to leave out the zone's centre, so states at a band's very edge aren't sampled; a negative barrier means that the Fermi level lies in the band, and its size is rough", "VASP supplied the band edges' small steps from the k-mesh to the true extrema, and the spin–orbit shift", "In₂AsP is an ordered crystal, which stands for the alloy with equal parts"], "caution": "Some of these results are doubtful; see the notes after them.", "electron_barrier_eV": -0.16, "hole_barrier_eV": 0.91, "hse06_band_gap_eV": 0.75, "interface_energy_J_per_m2": 0.25, "values_are": "means over the cells", "cells_without_a_result": 0, "barrier_standard_error_eV": 0.07, "barrier_standard_error_is": "from the 0.14 eV by which such a contact's cells usually scatter", "chemical_potentials_against_the_elements_eV": {"In": -0.25, "As": -0.5, "P": -0.5, "Hf": -0.87, "Rh": -0.87}, "cells": [{"contact_face": "(100)", "contact_strains_percent": [6.6, 0.4], "area_angstrom2": 102.0, "formula": "As24Hf36In52P30Rh45", "electron_barrier_eV": -0.2, "hole_barrier_eV": 0.95, "interface_energy_J_per_m2": 0.28, "k_mesh": [4, 4, 1], "largest_force_eV_per_angstrom": 0.109, "relaxation_settled": true, "thickest_mixed_layer_angstrom": 0.1, "contact_atoms": 81, "contact_atoms_over_3.6_angstrom_from_the_semiconductors": 45, "structure_from_the_learned_potential": {"lattice_angstrom": [[8.496, 6.001, 0.0], [-8.496, 6.001, 0.0], [1.419, -4.01, 41.223]], "species": ["Rh", "Rh", "Rh", "Rh", "Rh", "Rh", "Rh", "Rh", "Rh", "Hf", "Hf", "Hf", "Hf", "Hf", "Hf", "Hf", "Hf", "Hf", "Rh", "Rh", "Rh", "Rh", "Rh", "Rh", "Rh", "Rh", "Rh", "P", "P", "P", "P", "P", "In", "In", "In", "In", "In", "As", "In", "In", "As", "In", "As", "As", "P", "P", "P", "P", "In", "In", "In", "In", "As", "As", "As", "As", "In", "In", "In", "In", "In", "P", "In", "P", "In", "P", "In", "P", "As", "As", "As", "As", "In", "In", "In", "In", "In", "P", "In", "P", "In", "P", "In", "P", "As", "As", "As", "As", "In", "In", "In", "In", "In", "P", "In", "P", "In", "P", "In", "P", "As", "As", "In", "In", "In", "As", "As", "In", "In", "In", "P", "In", "P", "In", "P", "P", "As", "As", "As", "As", "In", "In", "In", "In", "In", "In", "In", "In", "P", "P", "P", "P", "Rh", "P", "Rh", "Rh", "Rh", "Rh", "Rh", "Rh", "Rh", "Rh", "Hf", "Hf", "Hf", "Hf", "Hf", "Hf", "Hf", "Hf", "Hf", "Rh", "Rh", "Rh", "Rh", "Rh", "Rh", "Rh", "Rh", "Rh", "Hf", "Hf", "Hf", "Hf", "Hf", "Hf", "Hf", "Hf", "Hf", "Rh", "Rh", "Rh", "Rh", "Rh", "Rh", "Rh", "Rh", "Rh", "Hf", "Hf", "Hf", "Hf", "Hf", "Hf", "Hf", "Hf", "Hf"], "cartesian_positions_angstrom": [[4.181, 7.545, -16.624], [6.802, 5.77, -16.378], [1.562, 9.724, -16.434], [2.146, 5.128, -16.593], [-5.086, 6.377, -16.454], [-2.407, 4.612, -16.479], [-3.148, 8.976, -16.21], [0.132, 2.57, -16.682], [-0.441, 7.21, -16.284], [2.58, 2.684, -15.181], [-2.164, 2.18, -15.137], [-0.104, 4.862, -14.916], [-4.731, 4.232, -14.813], [-7.877, 6.083, -14.926], [4.624, 5.261, -14.735], [2.134, 7.377, -14.779], [-0.93, 9.411, -14.457], [-2.932, 6.802, -14.466], [1.624, 9.745, -13.502], [2.169, 4.724, -13.564], [-2.239, 4.193, -13.52], [0.25, 2.437, -13.476], [-5.787, 6.638, -13.472], [0.082, 7.198, -13.245], [-4.085, 8.927, -13.262], [6.838, 6.292, -13.428], [4.189, 8.174, -13.033], [-2.425, 10.353, -12.472], [-1.935, 8.133, -12.234], [2.3, 2.638, -12.246], [-2.009, 2.26, -12.19], [1.966, 8.037, -11.984], [-4.337, 4.985, -11.945], [-0.11, 4.909, -11.877], [0.595, 11.732, -11.904], [3.775, 5.842, -11.692], [-2.065, 9.089, -9.685], [4.236, 4.575, -9.456], [2.178, 2.947, -9.582], [2.066, 8.929, -9.502], [0.072, 10.634, -9.572], [-2.119, 2.798, -9.577], [-4.23, 4.372, -9.446], [-0.016, 4.363, -9.379], [-2.127, 7.576, -7.537], [-6.334, 7.488, -7.467], [2.086, 7.476, -7.416], [6.373, 7.452, -7.412], [4.223, 6.087, -7.352], [-4.208, 6.07, -7.421], [0.029, 0.072, -7.389], [-0.056, 6.089, -7.39], [-4.248, 4.501, -5.309], [0.0, 10.502, -5.309], [0.0, 4.501, -5.309], [4.248, 4.501, -5.309], [2.124, 8.954, -5.309], [-2.124, 8.954, -5.309], [-2.124, 2.953, -5.309], [2.124, 2.953, -5.309], [-4.248, 6.048, -3.186], [2.124, 7.501, -3.186], [0.0, 0.047, -3.186], [-2.124, 7.501, -3.186], [0.0, 6.048, -3.186], [-2.124, 1.5, -3.186], [4.248, 6.048, -3.186], [2.124, 1.5, -3.186], [-4.248, 4.501, -1.062], [0.0, 10.502, -1.062], [0.0, 4.501, -1.062], [4.248, 4.501, -1.062], [2.124, 8.954, -1.062], [-2.124, 8.954, -1.062], [-2.124, 2.953, -1.062], [2.124, 2.953, -1.062], [-4.248, 6.048, 1.062], [2.124, 7.501, 1.062], [0.0, 0.047, 1.062], [-2.124, 7.501, 1.062], [0.0, 6.048, 1.062], [-2.124, 1.5, 1.062], [4.248, 6.048, 1.062], [2.124, 1.5, 1.062], [-4.248, 4.501, 3.186], [0.0, 10.502, 3.186], [0.0, 4.501, 3.186], [4.248, 4.501, 3.186], [2.124, 8.954, 3.186], [-2.124, 8.954, 3.186], [-2.124, 2.953, 3.186], [2.124, 2.953, 3.186], [-4.248, 6.048, 5.309], [2.124, 7.501, 5.309], [0.0, 0.047, 5.309], [-2.124, 7.501, 5.309], [0.0, 6.048, 5.309], [-2.124, 1.5, 5.309], [4.248, 6.048, 5.309], [2.124, 1.5, 5.309], [-4.262, 4.426, 7.373], [-0.007, 4.453, 7.393], [-2.11, 8.951, 7.42], [2.087, 8.94, 7.434], [2.137, 2.963, 7.422], [4.277, 4.502, 7.443], [-0.016, 10.53, 7.456], [-2.125, 2.903, 7.487], [-4.332, 6.048, 9.382], [0.017, 6.019, 9.46], [-2.16, 7.368, 9.469], [4.346, 6.077, 9.533], [2.17, 7.405, 9.526], [-0.089, 0.128, 9.55], [-6.419, 7.491, 9.555], [-2.137, 1.642, 9.796], [-0.059, 10.166, 11.323], [-4.374, 4.583, 11.535], [4.342, 4.391, 11.555], [0.128, 4.525, 11.61], [-2.183, 8.643, 11.666], [2.179, 8.812, 11.646], [2.196, 2.884, 11.698], [-2.147, 3.28, 12.001], [-0.085, 10.546, 13.811], [0.479, 5.72, 13.877], [-4.815, 5.566, 13.881], [4.181, 5.284, 13.957], [-2.151, 7.96, 14.233], [2.246, 8.371, 14.296], [2.369, 2.239, 14.253], [-2.432, 3.777, 14.683], [0.37, 1.056, 14.78], [6.588, 6.357, 14.847], [0.042, 8.161, 15.236], [-1.783, 5.92, 15.378], [-2.445, 9.94, 15.509], [-4.124, 7.566, 15.528], [4.221, 8.607, 15.516], [1.941, 10.461, 15.608], [2.429, 6.364, 15.635], [1.033, 3.624, 15.631], [3.386, 3.813, 16.682], [-1.201, 2.475, 16.524], [-3.974, 4.976, 16.806], [-6.512, 7.051, 16.722], [-0.422, 11.045, 16.783], [4.936, 6.466, 16.852], [0.285, 5.71, 17.04], [-2.021, 7.992, 17.198], [2.074, 8.479, 17.24], [5.473, 4.199, 18.486], [-6.369, 4.858, 18.486], [-4.407, 7.361, 18.488], [4.611, 8.71, 18.588], [0.83, 3.356, 18.519], [2.71, 6.002, 18.607], [-1.939, 5.38, 18.66], [0.067, 7.728, 18.957], [7.205, 6.716, 18.652], [2.304, 8.432, 20.35], [-4.231, 5.047, 20.065], [-2.338, 7.674, 20.302], [5.002, 6.348, 20.084], [-1.501, 2.986, 19.987], [0.487, 5.504, 20.257], [-0.541, 10.26, 19.807], [-7.243, 6.992, 19.828], [3.207, 3.578, 19.925], [0.035, 7.552, 21.927], [1.668, 10.843, 21.452], [-4.922, 7.349, 21.533], [2.807, 5.874, 21.738], [4.842, 8.492, 21.74], [-1.828, 5.038, 21.79], [-3.042, 10.018, 21.514], [7.454, 6.536, 21.626], [0.887, 3.181, 21.662], [2.359, 8.168, 23.334], [-4.421, 4.771, 23.028], [-2.476, 7.238, 23.299], [5.239, 6.098, 23.252], [-1.408, 2.844, 23.334], [0.532, 5.466, 23.516], [-0.592, 9.987, 22.915], [-7.231, 6.876, 23.104], [3.259, 3.478, 23.2]]}, "structure_relaxed_in_r2scan": {"lattice_angstrom": [[8.496, 6.001, 0.0], [-8.496, 6.001, 0.0], [1.418, -3.898, 41.214]], "species": ["Rh", "Rh", "Rh", "Rh", "Rh", "Rh", "Rh", "Rh", "Rh", "Hf", "Hf", "Hf", "Hf", "Hf", "Hf", "Hf", "Hf", "Hf", "Rh", "Rh", "Rh", "Rh", "Rh", "Rh", "Rh", "Rh", "Rh", "P", "P", "P", "P", "P", "In", "In", "In", "In", "In", "As", "In", "In", "As", "In", "As", "As", "P", "P", "P", "P", "In", "In", "In", "In", "As", "As", "As", "As", "In", "In", "In", "In", "In", "P", "In", "P", "In", "P", "In", "P", "As", "As", "As", "As", "In", "In", "In", "In", "In", "P", "In", "P", "In", "P", "In", "P", "As", "As", "As", "As", "In", "In", "In", "In", "In", "P", "In", "P", "In", "P", "In", "P", "As", "As", "In", "In", "In", "As", "As", "In", "In", "In", "P", "In", "P", "In", "P", "P", "As", "As", "As", "As", "In", "In", "In", "In", "In", "In", "In", "In", "P", "P", "P", "P", "Rh", "P", "Rh", "Rh", "Rh", "Rh", "Rh", "Rh", "Rh", "Rh", "Hf", "Hf", "Hf", "Hf", "Hf", "Hf", "Hf", "Hf", "Hf", "Rh", "Rh", "Rh", "Rh", "Rh", "Rh", "Rh", "Rh", "Rh", "Hf", "Hf", "Hf", "Hf", "Hf", "Hf", "Hf", "Hf", "Hf", "Rh", "Rh", "Rh", "Rh", "Rh", "Rh", "Rh", "Rh", "Rh", "Hf", "Hf", "Hf", "Hf", "Hf", "Hf", "Hf", "Hf", "Hf"], "cartesian_positions_angstrom": [[4.198, 7.496, -16.665], [6.826, 5.737, -16.397], [1.561, 9.734, -16.479], [2.126, 5.056, -16.594], [-5.052, 6.392, -16.502], [-2.417, 4.533, -16.488], [-3.093, 8.943, -16.224], [0.077, 2.481, -16.611], [-0.438, 7.13, -16.346], [2.576, 2.638, -15.181], [-2.236, 2.128, -15.098], [-0.113, 4.829, -14.927], [-4.737, 4.281, -14.816], [-7.915, 6.087, -14.907], [4.651, 5.171, -14.737], [2.257, 7.324, -14.743], [-0.959, 9.405, -14.488], [-2.896, 6.776, -14.458], [1.573, 9.768, -13.584], [2.172, 4.659, -13.571], [-2.281, 4.182, -13.536], [0.204, 2.431, -13.459], [-5.782, 6.627, -13.461], [0.145, 7.214, -13.285], [-4.117, 8.889, -13.196], [6.839, 6.232, -13.39], [4.146, 8.257, -12.916], [-2.407, 10.291, -12.464], [-1.895, 8.125, -12.221], [2.256, 2.608, -12.201], [-1.989, 2.232, -12.188], [1.934, 8.128, -11.983], [-4.336, 5.001, -11.93], [-0.16, 4.956, -11.916], [0.618, 11.707, -11.905], [3.7, 5.855, -11.742], [-2.07, 9.112, -9.678], [4.238, 4.601, -9.488], [2.172, 2.974, -9.587], [2.078, 8.925, -9.493], [0.08, 10.644, -9.553], [-2.109, 2.783, -9.6], [-4.219, 4.37, -9.432], [-0.032, 4.388, -9.414], [-2.129, 7.582, -7.524], [-6.333, 7.512, -7.458], [2.086, 7.474, -7.399], [6.376, 7.467, -7.401], [4.234, 6.086, -7.37], [-4.216, 6.073, -7.432], [0.033, 0.089, -7.387], [-0.058, 6.081, -7.416], [-4.248, 4.501, -5.309], [0.0, 10.502, -5.309], [0.0, 4.501, -5.309], [4.248, 4.501, -5.309], [2.124, 8.954, -5.309], [-2.124, 8.954, -5.309], [-2.124, 2.953, -5.309], [2.124, 2.953, -5.309], [-4.248, 6.048, -3.186], [2.124, 7.501, -3.186], [0.0, 0.047, -3.186], [-2.124, 7.501, -3.186], [0.0, 6.048, -3.186], [-2.124, 1.5, -3.186], [4.248, 6.048, -3.186], [2.124, 1.5, -3.186], [-4.248, 4.501, -1.062], [0.0, 10.502, -1.062], [0.0, 4.501, -1.062], [4.248, 4.501, -1.062], [2.124, 8.954, -1.062], [-2.124, 8.954, -1.062], [-2.124, 2.953, -1.062], [2.124, 2.953, -1.062], [-4.248, 6.048, 1.062], [2.124, 7.501, 1.062], [0.0, 0.047, 1.062], [-2.124, 7.501, 1.062], [0.0, 6.048, 1.062], [-2.124, 1.5, 1.062], [4.248, 6.048, 1.062], [2.124, 1.5, 1.062], [-4.248, 4.501, 3.186], [0.0, 10.502, 3.186], [0.0, 4.501, 3.186], [4.248, 4.501, 3.186], [2.124, 8.954, 3.186], [-2.124, 8.954, 3.186], [-2.124, 2.953, 3.186], [2.124, 2.953, 3.186], [-4.248, 6.048, 5.309], [2.124, 7.501, 5.309], [0.0, 0.047, 5.309], [-2.124, 7.501, 5.309], [0.0, 6.048, 5.309], [-2.124, 1.5, 5.309], [4.248, 6.048, 5.309], [2.124, 1.5, 5.309], [-4.259, 4.426, 7.363], [-0.01, 4.461, 7.394], [-2.107, 8.954, 7.428], [2.089, 8.943, 7.442], [2.131, 2.962, 7.436], [4.273, 4.499, 7.434], [-0.012, 10.536, 7.458], [-2.12, 2.899, 7.504], [-4.329, 6.031, 9.396], [0.019, 6.019, 9.481], [-2.163, 7.366, 9.453], [4.348, 6.075, 9.537], [2.169, 7.41, 9.515], [-0.078, 0.105, 9.595], [-6.411, 7.489, 9.552], [-2.125, 1.633, 9.786], [-0.079, 10.113, 11.315], [-4.363, 4.569, 11.536], [4.345, 4.401, 11.558], [0.135, 4.54, 11.632], [-2.212, 8.598, 11.685], [2.183, 8.803, 11.658], [2.203, 2.889, 11.702], [-2.133, 3.242, 12.024], [-0.103, 10.546, 13.811], [0.47, 5.659, 13.942], [-4.838, 5.584, 13.88], [4.21, 5.295, 13.974], [-2.16, 7.947, 14.236], [2.223, 8.352, 14.28], [2.367, 2.218, 14.241], [-2.529, 3.81, 14.657], [0.376, 1.067, 14.786], [6.623, 6.404, 14.878], [0.027, 8.131, 15.255], [-1.802, 5.906, 15.408], [-2.43, 9.95, 15.49], [-4.124, 7.554, 15.538], [4.177, 8.614, 15.541], [1.925, 10.446, 15.575], [2.469, 6.37, 15.65], [1.115, 3.582, 15.683], [3.454, 3.815, 16.731], [-1.241, 2.615, 16.514], [-4.004, 4.997, 16.822], [-6.518, 7.079, 16.761], [-0.429, 11.114, 16.792], [4.97, 6.493, 16.871], [0.295, 5.69, 17.04], [-1.994, 8.009, 17.229], [2.038, 8.48, 17.235], [5.54, 4.248, 18.489], [-6.452, 4.871, 18.486], [-4.342, 7.378, 18.505], [4.579, 8.698, 18.61], [0.748, 3.352, 18.574], [2.718, 5.984, 18.628], [-1.934, 5.344, 18.627], [0.097, 7.695, 18.94], [7.234, 6.787, 18.642], [2.323, 8.427, 20.333], [-4.263, 5.082, 20.039], [-2.306, 7.667, 20.313], [5.014, 6.343, 20.08], [-1.543, 3.013, 20.006], [0.493, 5.493, 20.257], [-0.533, 10.278, 19.81], [-7.255, 7.01, 19.861], [3.214, 3.558, 19.926], [0.076, 7.58, 21.896], [1.658, 10.857, 21.461], [-4.872, 7.375, 21.563], [2.808, 5.877, 21.706], [4.811, 8.444, 21.754], [-1.911, 5.079, 21.754], [-3.007, 10.057, 21.503], [7.468, 6.59, 21.628], [0.893, 3.208, 21.677], [2.415, 8.173, 23.343], [-4.433, 4.81, 23.023], [-2.488, 7.264, 23.323], [5.25, 6.127, 23.264], [-1.385, 2.893, 23.33], [0.548, 5.527, 23.506], [-0.584, 10.007, 22.927], [-7.214, 6.893, 23.112], [3.259, 3.526, 23.211]]}}, {"contact_face": "(210)", "contact_strains_percent": [6.6, 1.1], "area_angstrom2": 76.5, "formula": "As18Hf27In37P22Rh27", "electron_barrier_eV": -0.08, "hole_barrier_eV": 0.83, "interface_energy_J_per_m2": 0.27, "rough_electron_barriers_at_the_semiconductors_upper_and_lower_faces_from_the_field_in_its_middle_eV": [0.02, -0.18], "k_mesh": [4, 4, 1], "largest_force_eV_per_angstrom": 0.166, "relaxation_settled": true, "thickest_mixed_layer_angstrom": 1.1, "contact_atoms": 54, "contact_atoms_over_3.6_angstrom_from_the_semiconductors": 29, "structure_from_the_learned_potential": {"lattice_angstrom": [[4.248, 6.001, 0.0], [-8.496, 6.001, 0.0], [0.213, -4.278, 38.878]], "species": ["Rh", "Rh", "Rh", "Hf", "Hf", "Hf", "Rh", "Rh", "Rh", "Hf", "P", "Hf", "Rh", "Rh", "Hf", "P", "Rh", "In", "As", "As", "In", "In", "As", "In", "In", "In", "P", "In", "P", "P", "As", "As", "As", "In", "In", "In", "In", "P", "In", "P", "In", "P", "As", "As", "As", "In", "In", "In", "In", "P", "In", "P", "In", "P", "As", "As", "As", "In", "In", "In", "In", "P", "In", "P", "In", "P", "In", "In", "As", "As", "In", "As", "P", "In", "P", "In", "P", "In", "In", "As", "As", "In", "In", "As", "P", "In", "In", "In", "P", "Hf", "Hf", "Hf", "P", "P", "P", "Rh", "Rh", "Rh", "Hf", "Hf", "Hf", "Rh", "Rh", "Rh", "Hf", "Hf", "Hf", "Rh", "Rh", "Rh", "Hf", "Hf", "Hf", "Rh", "Rh", "Rh", "Hf", "Hf", "Hf", "Rh", "Rh", "Rh", "Hf", "Hf", "Hf", "Rh", "Rh", "Rh", "Hf", "Hf", "Hf"], "cartesian_positions_angstrom": [[-4.328, 11.03, -14.523], [1.152, 7.139, -14.465], [-1.55, 9.087, -14.477], [-0.223, 1.818, -13.592], [-5.89, 5.827, -13.594], [-3.105, 3.915, -13.536], [-3.128, 6.655, -13.484], [-0.439, 4.87, -13.328], [-5.977, 8.912, -13.285], [-3.482, 9.294, -12.265], [-2.357, 1.818, -12.111], [-0.738, 7.337, -12.209], [-8.068, 5.828, -11.86], [-5.19, 3.969, -11.773], [2.002, 5.211, -11.922], [-6.548, 7.507, -11.55], [0.225, 3.1, -11.242], [-3.864, 6.436, -10.958], [-0.251, 5.407, -10.283], [-4.414, 10.608, -9.75], [-1.85, 2.945, -9.583], [-2.297, 8.719, -9.533], [-4.201, 4.272, -9.447], [2.04, 2.945, -9.334], [0.021, 5.999, -7.571], [4.203, 6.01, -7.447], [2.143, 7.515, -7.455], [-4.244, 6.038, -7.405], [-6.398, 7.42, -7.354], [-2.12, 7.457, -7.356], [-4.248, 4.501, -5.309], [-4.248, 10.502, -5.309], [0.0, 4.501, -5.309], [-2.124, 8.954, -5.309], [-6.372, 8.954, -5.309], [-2.124, 2.953, -5.309], [-4.248, 6.048, -3.186], [-2.124, 7.501, -3.186], [0.0, 0.047, -3.186], [-6.372, 7.501, -3.186], [0.0, 6.048, -3.186], [-2.124, 1.5, -3.186], [-4.248, 4.501, -1.062], [-4.248, 10.502, -1.062], [0.0, 4.501, -1.062], [-2.124, 8.954, -1.062], [-6.372, 8.954, -1.062], [-2.124, 2.953, -1.062], [-4.248, 6.048, 1.062], [-2.124, 7.501, 1.062], [0.0, 0.047, 1.062], [-6.372, 7.501, 1.062], [0.0, 6.048, 1.062], [-2.124, 1.5, 1.062], [-4.248, 4.501, 3.186], [-4.248, 10.502, 3.186], [0.0, 4.501, 3.186], [-2.124, 8.954, 3.186], [-6.372, 8.954, 3.186], [-2.124, 2.953, 3.186], [-4.248, 6.048, 5.309], [-2.124, 7.501, 5.309], [0.0, 0.047, 5.309], [-6.372, 7.501, 5.309], [0.0, 6.048, 5.309], [-2.124, 1.5, 5.309], [-2.122, 8.931, 7.393], [-2.142, 2.986, 7.417], [-4.288, 4.497, 7.419], [-4.222, 10.509, 7.433], [-6.364, 8.978, 7.436], [0.009, 4.517, 7.516], [-2.164, 7.32, 9.391], [0.034, 0.156, 9.468], [-2.107, 1.535, 9.542], [-4.36, 6.025, 9.555], [-6.36, 7.637, 9.654], [0.052, 6.019, 9.718], [-2.4, 8.876, 11.34], [-4.376, 4.179, 11.428], [-4.325, 10.669, 11.616], [-2.052, 2.903, 11.712], [-6.41, 8.933, 11.969], [-0.032, 4.658, 12.113], [-3.388, 7.294, 13.126], [-7.347, 6.263, 13.345], [-4.69, 5.097, 13.833], [1.844, 7.244, 13.992], [-0.623, 8.529, 14.646], [0.53, 4.519, 14.797], [-5.063, 8.096, 14.837], [-2.213, 6.597, 15.191], [-3.999, 10.308, 15.252], [-1.836, 4.074, 15.391], [0.932, 2.123, 15.478], [2.678, 5.492, 16.023], [0.261, 7.126, 16.398], [-2.305, 9.015, 16.4], [-6.752, 5.925, 16.553], [-4.032, 3.987, 16.659], [-1.269, 1.991, 16.83], [-4.181, 6.82, 17.36], [-1.32, 4.85, 17.672], [1.465, 2.836, 17.698], [-4.396, 9.623, 17.978], [1.296, 5.498, 18.199], [-1.532, 7.543, 18.349], [-0.048, 0.268, 18.815], [-3.148, 2.516, 18.933], [-5.872, 4.44, 18.869], [-0.388, 3.137, 19.638], [-3.252, 5.199, 19.545], [-5.999, 7.182, 19.495], [2.388, 3.984, 20.294], [-0.43, 5.897, 20.321], [-3.485, 8.099, 20.254], [2.193, 6.764, 20.881], [-0.682, 8.804, 21.0], [-3.49, 10.786, 20.929], [0.785, 1.542, 21.598], [-2.291, 3.708, 21.624], [-5.054, 5.615, 21.634], [0.541, 4.425, 22.396], [-2.313, 6.445, 22.363], [-5.154, 8.409, 22.43], [3.116, 5.109, 23.075], [0.375, 7.076, 22.973], [-2.532, 9.203, 23.068], [-1.163, 2.005, 23.565], [-4.042, 4.017, 23.683], [-6.902, 6.073, 23.763]]}, "structure_relaxed_in_r2scan": {"lattice_angstrom": [[4.248, 6.001, 0.0], [-8.496, 6.001, 0.0], [0.308, -4.247, 38.913]], "species": ["Rh", "Rh", "Rh", "Hf", "Hf", "Hf", "Rh", "Rh", "Rh", "Hf", "P", "Hf", "Rh", "Rh", "Hf", "P", "Rh", "In", "As", "As", "In", "In", "As", "In", "In", "In", "P", "In", "P", "P", "As", "As", "As", "In", "In", "In", "In", "P", "In", "P", "In", "P", "As", "As", "As", "In", "In", "In", "In", "P", "In", "P", "In", "P", "As", "As", "As", "In", "In", "In", "In", "P", "In", "P", "In", "P", "In", "In", "As", "As", "In", "As", "P", "In", "P", "In", "P", "In", "In", "As", "As", "In", "In", "As", "P", "In", "In", "In", "P", "Hf", "Hf", "Hf", "P", "P", "P", "Rh", "Rh", "Rh", "Hf", "Hf", "Hf", "Rh", "Rh", "Rh", "Hf", "Hf", "Hf", "Rh", "Rh", "Rh", "Hf", "Hf", "Hf", "Rh", "Rh", "Rh", "Hf", "Hf", "Hf", "Rh", "Rh", "Rh", "Hf", "Hf", "Hf", "Rh", "Rh", "Rh", "Hf", "Hf", "Hf"], "cartesian_positions_angstrom": [[-4.395, 11.081, -14.53], [1.03, 7.04, -14.601], [-1.721, 9.096, -14.498], [-0.308, 1.827, -13.525], [-5.967, 5.839, -13.663], [-3.195, 3.93, -13.613], [-3.204, 6.593, -13.537], [-0.515, 4.801, -13.363], [-6.034, 9.015, -13.283], [-3.589, 9.196, -12.264], [-2.57, 1.79, -12.339], [-0.858, 7.264, -12.227], [-8.072, 5.746, -11.854], [-5.313, 3.916, -11.823], [2.0, 5.29, -11.935], [-6.585, 7.499, -11.618], [0.355, 3.184, -11.245], [-3.929, 6.364, -10.999], [-0.215, 5.448, -10.227], [-4.339, 10.628, -9.68], [-1.768, 2.913, -9.697], [-2.316, 8.706, -9.538], [-4.18, 4.199, -9.48], [2.134, 2.932, -9.345], [0.028, 6.03, -7.576], [4.213, 6.048, -7.425], [2.151, 7.548, -7.464], [-4.225, 5.972, -7.451], [-6.35, 7.413, -7.345], [-2.133, 7.455, -7.35], [-4.248, 4.501, -5.309], [-4.248, 10.502, -5.309], [0.0, 4.501, -5.309], [-2.124, 8.954, -5.309], [-6.372, 8.954, -5.309], [-2.124, 2.953, -5.309], [-4.248, 6.048, -3.186], [-2.124, 7.501, -3.186], [0.0, 0.047, -3.186], [-6.372, 7.501, -3.186], [0.0, 6.048, -3.186], [-2.124, 1.5, -3.186], [-4.248, 4.501, -1.062], [-4.248, 10.502, -1.062], [0.0, 4.501, -1.062], [-2.124, 8.954, -1.062], [-6.372, 8.954, -1.062], [-2.124, 2.953, -1.062], [-4.248, 6.048, 1.062], [-2.124, 7.501, 1.062], [0.0, 0.047, 1.062], [-6.372, 7.501, 1.062], [0.0, 6.048, 1.062], [-2.124, 1.5, 1.062], [-4.248, 4.501, 3.186], [-4.248, 10.502, 3.186], [0.0, 4.501, 3.186], [-2.124, 8.954, 3.186], [-6.372, 8.954, 3.186], [-2.124, 2.953, 3.186], [-4.248, 6.048, 5.309], [-2.124, 7.501, 5.309], [0.0, 0.047, 5.309], [-6.372, 7.501, 5.309], [0.0, 6.048, 5.309], [-2.124, 1.5, 5.309], [-2.125, 8.928, 7.395], [-2.137, 2.989, 7.421], [-4.289, 4.493, 7.409], [-4.231, 10.5, 7.417], [-6.373, 8.965, 7.454], [0.009, 4.529, 7.518], [-2.162, 7.298, 9.367], [0.036, 0.133, 9.472], [-2.104, 1.532, 9.532], [-4.372, 6.018, 9.554], [-6.37, 7.623, 9.654], [0.066, 6.007, 9.755], [-2.438, 8.863, 11.302], [-4.4, 4.158, 11.414], [-4.365, 10.638, 11.602], [-2.056, 2.907, 11.714], [-6.405, 8.858, 12.046], [-0.005, 4.65, 12.148], [-3.429, 7.299, 13.105], [-7.32, 6.136, 13.37], [-4.627, 5.104, 13.814], [1.795, 7.274, 13.998], [-0.643, 8.59, 14.64], [0.512, 4.514, 14.908], [-5.07, 8.052, 14.948], [-2.205, 6.627, 15.165], [-4.01, 10.297, 15.271], [-1.861, 4.104, 15.437], [0.95, 2.138, 15.596], [2.66, 5.577, 15.973], [0.205, 7.205, 16.378], [-2.294, 9.006, 16.418], [-6.802, 5.942, 16.617], [-4.066, 4.068, 16.691], [-1.269, 2.023, 16.855], [-4.213, 6.829, 17.43], [-1.259, 4.887, 17.664], [1.504, 2.941, 17.745], [-4.403, 9.639, 18.015], [1.31, 5.539, 18.186], [-1.535, 7.543, 18.392], [-0.008, 0.242, 18.877], [-3.189, 2.567, 18.952], [-5.835, 4.397, 18.916], [-0.392, 3.169, 19.662], [-3.238, 5.238, 19.548], [-6.015, 7.198, 19.51], [2.343, 4.005, 20.337], [-0.357, 5.919, 20.316], [-3.531, 8.109, 20.252], [2.22, 6.784, 20.861], [-0.652, 8.817, 21.048], [-3.47, 10.783, 20.936], [0.764, 1.515, 21.596], [-2.362, 3.791, 21.632], [-5.017, 5.651, 21.65], [0.544, 4.452, 22.411], [-2.306, 6.49, 22.374], [-5.153, 8.454, 22.462], [3.164, 5.179, 23.039], [0.466, 7.067, 22.944], [-2.553, 9.289, 23.054], [-1.15, 2.044, 23.538], [-4.054, 4.062, 23.726], [-6.886, 6.088, 23.759]]}}, {"contact_face": "(100)", "contact_strains_percent": [6.5, 0.5], "area_angstrom2": 102.0, "formula": "As24Hf37In52P29Rh45", "electron_barrier_eV": -0.1, "hole_barrier_eV": 0.85, "interface_energy_J_per_m2": 0.27, "k_mesh": [4, 2, 1], "largest_force_eV_per_angstrom": 0.171, "relaxation_settled": true, "thickest_mixed_layer_angstrom": 0.8, "contact_atoms": 82, "contact_atoms_over_3.6_angstrom_from_the_semiconductors": 45, "structure_from_the_learned_potential": {"lattice_angstrom": [[4.248, 6.001, 0.0], [-12.744, 6.001, 0.0], [-6.909, 0.551, 41.276]], "species": ["Rh", "Rh", "Rh", "Rh", "Rh", "Rh", "Rh", "Rh", "Rh", "Hf", "Hf", "Hf", "Hf", "Hf", "Hf", "Hf", "Hf", "Hf", "Rh", "Rh", "Rh", "Rh", "Rh", "Rh", "Rh", "P", "Rh", "Rh", "P", "P", "P", "P", "In", "In", "In", "In", "As", "In", "In", "In", "In", "As", "As", "As", "P", "P", "In", "P", "In", "In", "In", "P", "As", "As", "As", "As", "In", "In", "In", "In", "In", "P", "In", "P", "In", "P", "In", "P", "As", "As", "As", "As", "In", "In", "In", "In", "In", "P", "In", "P", "In", "P", "In", "P", "As", "As", "As", "As", "In", "In", "In", "In", "In", "P", "In", "P", "In", "P", "In", "P", "As", "In", "In", "As", "In", "As", "In", "As", "P", "In", "In", "P", "In", "In", "P", "P", "In", "As", "As", "As", "In", "In", "As", "In", "In", "In", "In", "Hf", "In", "P", "P", "P", "P", "Rh", "Rh", "Rh", "Rh", "Rh", "Rh", "Rh", "Rh", "Rh", "Hf", "Hf", "Hf", "Hf", "Hf", "Hf", "Hf", "Hf", "Hf", "Rh", "Rh", "Rh", "Rh", "Rh", "Rh", "Rh", "Rh", "Rh", "Hf", "Hf", "Hf", "Hf", "Hf", "Hf", "Hf", "Hf", "Hf", "Rh", "Rh", "Rh", "Rh", "Rh", "Rh", "Rh", "Rh", "Rh", "Hf", "Hf", "Hf", "Hf", "Hf", "Hf", "Hf", "Hf", "Hf"], "cartesian_positions_angstrom": [[-5.367, 4.531, -16.77], [-8.549, 5.388, -16.653], [-2.151, 3.886, -16.466], [-11.587, 5.83, -16.253], [-7.832, 8.501, -16.493], [2.23, 6.165, -16.203], [-1.612, 7.028, -16.526], [1.751, 3.028, -16.28], [-4.663, 7.534, -16.5], [0.022, 4.706, -14.963], [-9.014, 10.362, -14.64], [-5.54, 9.674, -14.958], [-3.558, 1.968, -14.845], [-6.713, 6.396, -14.952], [-3.596, 5.419, -14.872], [-6.603, 3.039, -14.731], [-9.828, 7.134, -14.568], [-0.338, 1.57, -13.991], [-7.58, 8.424, -13.563], [1.808, 6.009, -13.411], [-1.908, 3.805, -13.49], [-1.53, 6.68, -13.571], [1.66, 3.243, -13.383], [-4.519, 7.531, -13.428], [-10.968, 5.16, -13.14], [-5.776, 5.145, -12.99], [-8.126, 4.151, -12.864], [-4.585, 3.141, -12.764], [-5.908, 9.136, -12.148], [-2.543, 2.001, -12.162], [-11.292, 7.307, -12.004], [-2.493, 8.284, -12.045], [-9.054, 11.199, -11.705], [-0.072, 4.994, -11.829], [-8.548, 6.609, -11.776], [-3.28, 5.534, -11.73], [-8.416, 4.914, -9.63], [-2.198, 2.724, -9.603], [-6.224, 9.226, -9.543], [-10.756, 8.582, -9.611], [-6.389, 3.2, -9.613], [-8.654, 10.236, -9.375], [-4.111, 4.551, -9.477], [-0.048, 4.242, -9.38], [-2.097, 7.607, -7.539], [-6.28, 7.603, -7.502], [-0.066, 6.025, -7.429], [-2.18, 1.415, -7.423], [4.175, 5.994, -7.409], [-8.414, 6.155, -7.345], [-4.182, 6.132, -7.379], [-10.661, 7.377, -7.372], [-8.496, 4.501, -5.309], [-4.248, 4.501, -5.309], [-8.496, 10.502, -5.309], [0.0, 4.501, -5.309], [-6.372, 8.954, -5.309], [-2.124, 8.954, -5.309], [-10.62, 8.954, -5.309], [-2.124, 2.953, -5.309], [-8.496, 6.048, -3.186], [-6.372, 7.501, -3.186], [-4.248, 6.048, -3.186], [-2.124, 7.501, -3.186], [0.0, 0.047, -3.186], [-10.62, 7.501, -3.186], [0.0, 6.048, -3.186], [-2.124, 1.5, -3.186], [-8.496, 4.501, -1.062], [-4.248, 4.501, -1.062], [-8.496, 10.502, -1.062], [0.0, 4.501, -1.062], [-6.372, 8.954, -1.062], [-2.124, 8.954, -1.062], [-10.62, 8.954, -1.062], [-2.124, 2.953, -1.062], [-8.496, 6.048, 1.062], [-6.372, 7.501, 1.062], [-4.248, 6.048, 1.062], [-2.124, 7.501, 1.062], [0.0, 0.047, 1.062], [-10.62, 7.501, 1.062], [0.0, 6.048, 1.062], [-2.124, 1.5, 1.062], [-8.496, 4.501, 3.186], [-4.248, 4.501, 3.186], [-8.496, 10.502, 3.186], [0.0, 4.501, 3.186], [-6.372, 8.954, 3.186], [-2.124, 8.954, 3.186], [-10.62, 8.954, 3.186], [-2.124, 2.953, 3.186], [-8.496, 6.048, 5.309], [-6.372, 7.501, 5.309], [-4.248, 6.048, 5.309], [-2.124, 7.501, 5.309], [0.0, 0.047, 5.309], [-10.62, 7.501, 5.309], [0.0, 6.048, 5.309], [-2.124, 1.5, 5.309], [-8.499, 10.405, 7.345], [2.07, 2.968, 7.371], [-2.17, 2.965, 7.411], [-0.051, 4.512, 7.439], [-6.316, 8.947, 7.456], [-8.449, 4.52, 7.47], [-2.123, 8.929, 7.477], [-4.277, 4.531, 7.482], [-10.655, 7.334, 9.316], [4.174, 5.95, 9.412], [-8.393, 6.138, 9.548], [-2.173, 1.405, 9.463], [-0.104, 6.074, 9.549], [-4.263, 6.06, 9.636], [-6.299, 7.632, 9.71], [-2.188, 7.555, 9.721], [-10.731, 8.619, 11.466], [-0.004, 4.351, 11.526], [-8.724, 10.409, 11.537], [-4.233, 4.35, 11.663], [-2.122, 2.761, 11.603], [-6.361, 9.242, 11.814], [-8.445, 4.877, 11.852], [-2.28, 9.037, 11.898], [-11.491, 6.73, 13.475], [-0.593, 5.04, 13.951], [-7.418, 5.895, 14.169], [3.016, 5.091, 13.909], [-3.96, 5.206, 14.104], [-1.713, 1.677, 13.994], [-6.333, 9.006, 14.43], [-2.587, 8.52, 14.574], [-9.92, 8.605, 14.6], [-4.489, 9.908, 15.507], [0.67, 2.971, 15.472], [-7.566, 10.832, 15.425], [-2.1, 6.464, 15.677], [-5.26, 7.161, 15.821], [-8.015, 8.015, 15.76], [-2.315, 3.318, 15.612], [-5.848, 4.223, 15.815], [1.197, 6.202, 15.581], [-10.338, 6.678, 16.516], [-0.077, 8.036, 16.877], [2.847, 3.983, 16.894], [-0.844, 1.2, 16.654], [-7.211, 5.935, 17.306], [-0.468, 4.624, 17.059], [-3.234, 8.456, 17.244], [-3.824, 5.22, 17.192], [-6.367, 9.335, 17.344], [-8.062, 11.296, 18.393], [1.142, 2.296, 18.397], [-1.77, 6.474, 18.695], [-5.125, 7.137, 18.932], [-2.381, 3.27, 18.633], [-8.506, 8.128, 18.603], [-5.642, 3.964, 18.838], [1.378, 6.13, 18.496], [-8.657, 4.241, 19.002], [2.812, 3.889, 20.052], [-10.233, 6.417, 19.805], [-6.526, 9.218, 20.397], [-0.343, 4.504, 20.13], [-0.847, 1.231, 19.906], [-3.682, 5.174, 20.321], [-4.168, 1.9, 20.131], [-7.056, 5.92, 20.464], [-3.1, 8.421, 20.491], [-8.088, 11.227, 21.46], [-8.63, 7.988, 21.608], [-8.654, 4.15, 21.988], [1.466, 5.97, 21.553], [1.082, 2.313, 21.581], [-1.633, 6.347, 21.788], [-2.197, 3.136, 21.694], [-4.864, 7.052, 22.046], [-5.512, 3.91, 21.938], [2.854, 3.703, 23.311], [-10.218, 6.256, 23.037], [-6.57, 8.989, 23.388], [-0.242, 4.416, 23.232], [-0.79, 1.095, 23.116], [-3.46, 5.082, 23.453], [-4.115, 1.815, 23.335], [-6.869, 5.814, 23.434], [-3.138, 8.515, 23.842]]}, "structure_relaxed_in_r2scan": {"lattice_angstrom": [[4.248, 6.001, 0.0], [-12.744, 6.001, 0.0], [-6.863, 0.46, 41.293]], "species": ["Rh", "Rh", "Rh", "Rh", "Rh", "Rh", "Rh", "Rh", "Rh", "Hf", "Hf", "Hf", "Hf", "Hf", "Hf", "Hf", "Hf", "Hf", "Rh", "Rh", "Rh", "Rh", "Rh", "Rh", "Rh", "P", "Rh", "Rh", "P", "P", "P", "P", "In", "In", "In", "In", "As", "In", "In", "In", "In", "As", "As", "As", "P", "P", "In", "P", "In", "In", "In", "P", "As", "As", "As", "As", "In", "In", "In", "In", "In", "P", "In", "P", "In", "P", "In", "P", "As", "As", "As", "As", "In", "In", "In", "In", "In", "P", "In", "P", "In", "P", "In", "P", "As", "As", "As", "As", "In", "In", "In", "In", "In", "P", "In", "P", "In", "P", "In", "P", "As", "In", "In", "As", "In", "As", "In", "As", "P", "In", "In", "P", "In", "In", "P", "P", "In", "As", "As", "As", "In", "In", "As", "In", "In", "In", "In", "Hf", "In", "P", "P", "P", "P", "Rh", "Rh", "Rh", "Rh", "Rh", "Rh", "Rh", "Rh", "Rh", "Hf", "Hf", "Hf", "Hf", "Hf", "Hf", "Hf", "Hf", "Hf", "Rh", "Rh", "Rh", "Rh", "Rh", "Rh", "Rh", "Rh", "Rh", "Hf", "Hf", "Hf", "Hf", "Hf", "Hf", "Hf", "Hf", "Hf", "Rh", "Rh", "Rh", "Rh", "Rh", "Rh", "Rh", "Rh", "Rh", "Hf", "Hf", "Hf", "Hf", "Hf", "Hf", "Hf", "Hf", "Hf"], "cartesian_positions_angstrom": [[-5.375, 4.6, -16.751], [-8.568, 5.488, -16.555], [-2.147, 4.065, -16.475], [-11.657, 5.938, -16.394], [-7.883, 8.622, -16.477], [2.131, 6.169, -16.266], [-1.645, 7.227, -16.551], [1.687, 3.065, -16.306], [-4.736, 7.634, -16.43], [0.07, 4.756, -14.888], [-9.007, 10.534, -14.732], [-5.549, 9.753, -14.86], [-3.528, 2.051, -14.867], [-6.779, 6.59, -14.812], [-3.656, 5.556, -14.855], [-6.579, 3.208, -14.673], [-9.92, 7.141, -14.598], [-0.333, 1.672, -13.951], [-7.779, 8.592, -13.514], [1.825, 6.107, -13.403], [-1.961, 3.923, -13.52], [-1.475, 6.789, -13.586], [1.798, 3.303, -13.372], [-4.318, 7.644, -13.314], [-11.027, 5.231, -13.038], [-5.785, 5.197, -12.998], [-8.145, 4.276, -12.728], [-4.593, 3.228, -12.749], [-5.909, 9.083, -12.199], [-2.54, 2.103, -12.194], [-11.339, 7.398, -11.992], [-2.463, 8.328, -12.027], [-9.175, 10.915, -11.781], [-0.038, 4.981, -11.858], [-8.648, 6.74, -11.78], [-3.24, 5.572, -11.726], [-8.43, 4.911, -9.708], [-2.19, 2.713, -9.618], [-6.22, 9.188, -9.601], [-10.759, 8.526, -9.566], [-6.4, 3.196, -9.593], [-8.655, 10.195, -9.382], [-4.113, 4.538, -9.486], [-0.031, 4.226, -9.399], [-2.094, 7.594, -7.512], [-6.283, 7.606, -7.497], [-0.055, 6.013, -7.452], [-2.171, 1.417, -7.412], [4.168, 5.97, -7.437], [-8.4, 6.122, -7.392], [-4.193, 6.12, -7.396], [-10.661, 7.339, -7.323], [-8.496, 4.501, -5.309], [-4.248, 4.501, -5.309], [-8.496, 10.502, -5.309], [0.0, 4.501, -5.309], [-6.372, 8.954, -5.309], [-2.124, 8.954, -5.309], [-10.62, 8.954, -5.309], [-2.124, 2.953, -5.309], [-8.496, 6.048, -3.186], [-6.372, 7.501, -3.186], [-4.248, 6.048, -3.186], [-2.124, 7.501, -3.186], [0.0, 0.047, -3.186], [-10.62, 7.501, -3.186], [0.0, 6.048, -3.186], [-2.124, 1.5, -3.186], [-8.496, 4.501, -1.062], [-4.248, 4.501, -1.062], [-8.496, 10.502, -1.062], [0.0, 4.501, -1.062], [-6.372, 8.954, -1.062], [-2.124, 8.954, -1.062], [-10.62, 8.954, -1.062], [-2.124, 2.953, -1.062], [-8.496, 6.048, 1.062], [-6.372, 7.501, 1.062], [-4.248, 6.048, 1.062], [-2.124, 7.501, 1.062], [0.0, 0.047, 1.062], [-10.62, 7.501, 1.062], [0.0, 6.048, 1.062], [-2.124, 1.5, 1.062], [-8.496, 4.501, 3.186], [-4.248, 4.501, 3.186], [-8.496, 10.502, 3.186], [0.0, 4.501, 3.186], [-6.372, 8.954, 3.186], [-2.124, 8.954, 3.186], [-10.62, 8.954, 3.186], [-2.124, 2.953, 3.186], [-8.496, 6.048, 5.309], [-6.372, 7.501, 5.309], [-4.248, 6.048, 5.309], [-2.124, 7.501, 5.309], [0.0, 0.047, 5.309], [-10.62, 7.501, 5.309], [0.0, 6.048, 5.309], [-2.124, 1.5, 5.309], [-8.495, 10.43, 7.361], [2.076, 2.984, 7.364], [-2.166, 2.958, 7.43], [-0.052, 4.516, 7.433], [-6.316, 8.959, 7.459], [-8.45, 4.536, 7.474], [-2.129, 8.929, 7.482], [-4.276, 4.529, 7.469], [-10.655, 7.382, 9.312], [4.188, 5.972, 9.45], [-8.413, 6.143, 9.578], [-2.173, 1.412, 9.484], [-0.095, 6.055, 9.564], [-4.259, 6.053, 9.628], [-6.301, 7.631, 9.689], [-2.179, 7.551, 9.7], [-10.702, 8.637, 11.513], [-0.022, 4.336, 11.546], [-8.672, 10.436, 11.585], [-4.249, 4.356, 11.652], [-2.139, 2.746, 11.657], [-6.334, 9.177, 11.829], [-8.471, 4.914, 11.907], [-2.3, 9.028, 11.891], [-11.08, 6.518, 13.384], [-0.534, 5.188, 13.946], [-7.363, 5.94, 14.211], [3.145, 5.156, 13.984], [-4.001, 5.219, 14.092], [-1.672, 1.758, 14.056], [-6.372, 8.979, 14.436], [-2.579, 8.514, 14.538], [-10.121, 8.729, 14.75], [-4.44, 9.853, 15.383], [0.305, 2.743, 15.172], [-7.493, 10.877, 15.458], [-2.144, 6.479, 15.665], [-5.31, 7.187, 15.839], [-8.053, 8.057, 15.771], [-2.42, 3.37, 15.68], [-5.86, 4.211, 15.826], [1.295, 6.229, 15.663], [-10.364, 6.79, 16.634], [-0.123, 8.014, 16.864], [2.907, 4.031, 16.942], [-0.837, 1.257, 16.804], [-7.258, 5.928, 17.309], [-0.422, 4.579, 16.951], [-3.266, 8.471, 17.228], [-3.831, 5.217, 17.177], [-6.329, 9.377, 17.338], [-8.014, 11.346, 18.479], [1.178, 2.358, 18.516], [-1.82, 6.513, 18.708], [-5.138, 7.094, 18.907], [-2.324, 3.305, 18.649], [-8.426, 8.182, 18.659], [-5.591, 3.859, 18.83], [1.33, 6.058, 18.586], [-8.624, 4.227, 19.035], [2.85, 3.926, 20.084], [-10.21, 6.469, 19.872], [-6.498, 9.254, 20.421], [-0.364, 4.522, 20.113], [-0.862, 1.228, 20.0], [-3.686, 5.155, 20.293], [-4.131, 1.862, 20.132], [-7.027, 5.93, 20.472], [-3.095, 8.389, 20.492], [-8.075, 11.321, 21.515], [-8.655, 8.076, 21.642], [-8.59, 4.159, 21.998], [1.489, 5.854, 21.653], [0.976, 2.509, 21.68], [-1.605, 6.358, 21.76], [-2.201, 3.132, 21.72], [-4.869, 6.972, 22.018], [-5.446, 3.805, 21.908], [2.836, 3.724, 23.389], [-10.182, 6.284, 23.061], [-6.573, 9.005, 23.401], [-0.26, 4.428, 23.32], [-0.764, 1.101, 23.228], [-3.471, 5.051, 23.419], [-4.075, 1.788, 23.341], [-6.858, 5.809, 23.482], [-3.195, 8.527, 23.896]]}}, {"contact_face": "(110)", "contact_strains_percent": [6.6, 6.5], "area_angstrom2": 51.0, "formula": "As14Hf19In24P14Rh19", "electron_barrier_eV": -0.25, "hole_barrier_eV": 1.0, "interface_energy_J_per_m2": 0.2, "rough_electron_barriers_at_the_semiconductors_upper_and_lower_faces_from_the_field_in_its_middle_eV": [-0.2, -0.3], "k_mesh": [4, 4, 1], "largest_force_eV_per_angstrom": 0.116, "relaxation_settled": true, "thickest_mixed_layer_angstrom": 1.2, "contact_atoms": 38, "contact_atoms_over_3.6_angstrom_from_the_semiconductors": 18, "structure_from_the_learned_potential": {"lattice_angstrom": [[0.0, 6.001, 0.0], [-8.496, 0.0, 0.0], [2.089, -2.412, 40.048]], "species": ["Rh", "Rh", "Hf", "Hf", "Rh", "Hf", "P", "As", "Rh", "In", "Hf", "Hf", "P", "As", "In", "As", "In", "P", "In", "In", "P", "As", "As", "In", "In", "In", "P", "In", "P", "As", "As", "In", "In", "In", "P", "In", "P", "As", "As", "In", "In", "In", "P", "In", "P", "In", "In", "As", "As", "P", "P", "In", "In", "In", "In", "As", "As", "P", "P", "Hf", "Hf", "In", "Rh", "Rh", "Rh", "As", "Hf", "Hf", "Hf", "Rh", "Rh", "Rh", "Rh", "Rh", "Rh", "Hf", "Hf", "Hf", "Rh", "Rh", "Rh", "Hf", "Hf", "Hf", "Rh", "Rh", "Rh", "Hf", "Hf", "Hf"], "cartesian_positions_angstrom": [[-7.76, 0.148, -14.408], [-5.024, 1.845, -14.444], [-5.083, 5.044, -14.607], [-7.836, 2.874, -14.249], [-2.54, 4.302, -14.259], [-2.239, 1.062, -14.198], [-1.417, 3.032, -12.654], [-6.691, 4.622, -12.491], [-3.885, 5.958, -12.29], [-6.465, 1.248, -11.997], [-4.129, 3.144, -12.104], [-0.717, 5.382, -12.003], [-2.265, 1.387, -11.348], [-4.177, 4.748, -9.907], [-6.332, 2.958, -9.6], [-8.473, 4.545, -9.566], [-2.139, 3.106, -9.256], [-6.352, 1.526, -7.461], [-4.282, 0.025, -7.458], [-8.468, 0.06, -7.42], [-2.146, 1.444, -7.371], [-4.248, 4.501, -5.309], [-8.496, 4.501, -5.309], [-6.372, 2.953, -5.309], [-2.124, 2.953, -5.309], [-4.248, 0.047, -3.186], [-6.372, 1.5, -3.186], [-8.496, 0.047, -3.186], [-2.124, 1.5, -3.186], [-4.248, 4.501, -1.062], [-8.496, 4.501, -1.062], [-6.372, 2.953, -1.062], [-2.124, 2.953, -1.062], [-4.248, 0.047, 1.062], [-6.372, 1.5, 1.062], [-8.496, 0.047, 1.062], [-2.124, 1.5, 1.062], [-4.248, 4.501, 3.186], [-8.496, 4.501, 3.186], [-6.372, 2.953, 3.186], [-2.124, 2.953, 3.186], [-4.248, 0.047, 5.309], [-6.372, 1.5, 5.309], [-8.496, 0.047, 5.309], [-2.124, 1.5, 5.309], [-6.391, 2.985, 7.372], [-2.115, 2.963, 7.408], [-4.249, 4.504, 7.458], [-0.008, 4.533, 7.488], [-6.393, 1.519, 9.471], [-2.125, 1.495, 9.532], [-4.268, 0.097, 9.552], [-0.005, 0.05, 9.653], [-6.318, 3.144, 11.413], [-2.24, 3.051, 11.525], [-4.243, 4.731, 11.778], [-0.042, 4.542, 11.928], [-6.139, 1.435, 13.352], [-2.838, 2.008, 13.856], [-8.204, 3.034, 14.155], [-4.327, 5.803, 14.296], [-1.282, 0.281, 14.938], [-4.822, 2.424, 15.063], [-7.192, 0.661, 15.21], [-2.2, 3.81, 15.178], [-6.336, 4.373, 15.453], [-0.124, 4.494, 17.041], [-2.934, 2.437, 17.148], [-5.657, 0.54, 17.302], [-2.993, 5.519, 17.354], [-0.183, 1.822, 17.217], [-5.521, 3.416, 17.553], [-1.482, 3.497, 19.36], [-7.208, 5.326, 19.288], [-4.116, 1.528, 19.456], [-1.403, 0.51, 19.238], [-7.212, 2.496, 19.278], [-4.192, 4.482, 19.503], [-8.526, 1.51, 21.506], [-5.834, 3.304, 21.494], [-2.651, 5.618, 21.478], [-8.499, 4.502, 21.461], [-5.788, 0.524, 21.333], [-2.804, 2.47, 21.6], [-7.055, 5.452, 23.58], [-4.499, 1.313, 23.549], [-1.324, 3.688, 23.586], [-7.135, 2.524, 23.749], [-4.345, 4.582, 23.386], [-1.405, 0.53, 23.666]]}, "structure_relaxed_in_r2scan": {"lattice_angstrom": [[0.0, 6.001, 0.0], [-8.496, 0.0, 0.0], [2.136, -2.435, 40.111]], "species": ["Rh", "Rh", "Hf", "Hf", "Rh", "Hf", "P", "As", "Rh", "In", "Hf", "Hf", "P", "As", "In", "As", "In", "P", "In", "In", "P", "As", "As", "In", "In", "In", "P", "In", "P", "As", "As", "In", "In", "In", "P", "In", "P", "As", "As", "In", "In", "In", "P", "In", "P", "In", "In", "As", "As", "P", "P", "In", "In", "In", "In", "As", "As", "P", "P", "Hf", "Hf", "In", "Rh", "Rh", "Rh", "As", "Hf", "Hf", "Hf", "Rh", "Rh", "Rh", "Rh", "Rh", "Rh", "Hf", "Hf", "Hf", "Rh", "Rh", "Rh", "Hf", "Hf", "Hf", "Rh", "Rh", "Rh", "Hf", "Hf", "Hf"], "cartesian_positions_angstrom": [[-7.87, 0.019, -14.446], [-5.029, 1.802, -14.465], [-5.062, 5.111, -14.429], [-7.862, 2.843, -14.279], [-2.436, 4.405, -14.366], [-2.22, 1.158, -14.274], [-1.403, 3.11, -12.71], [-6.776, 4.492, -12.474], [-3.618, 5.987, -12.273], [-6.345, 1.14, -12.084], [-4.075, 3.204, -12.102], [-0.719, 5.462, -11.961], [-2.19, 1.555, -11.299], [-4.22, 4.779, -9.906], [-6.386, 2.877, -9.702], [-8.507, 4.506, -9.55], [-2.21, 3.151, -9.189], [-6.354, 1.543, -7.463], [-4.304, 0.01, -7.479], [-8.46, 0.068, -7.444], [-2.162, 1.426, -7.345], [-4.248, 4.501, -5.309], [-8.496, 4.501, -5.309], [-6.372, 2.953, -5.309], [-2.124, 2.953, -5.309], [-4.248, 0.047, -3.186], [-6.372, 1.5, -3.186], [-8.496, 0.047, -3.186], [-2.124, 1.5, -3.186], [-4.248, 4.501, -1.062], [-8.496, 4.501, -1.062], [-6.372, 2.953, -1.062], [-2.124, 2.953, -1.062], [-4.248, 0.047, 1.062], [-6.372, 1.5, 1.062], [-8.496, 0.047, 1.062], [-2.124, 1.5, 1.062], [-4.248, 4.501, 3.186], [-8.496, 4.501, 3.186], [-6.372, 2.953, 3.186], [-2.124, 2.953, 3.186], [-4.248, 0.047, 5.309], [-6.372, 1.5, 5.309], [-8.496, 0.047, 5.309], [-2.124, 1.5, 5.309], [-6.385, 2.981, 7.386], [-2.109, 2.964, 7.42], [-4.245, 4.508, 7.456], [-0.002, 4.532, 7.473], [-6.382, 1.522, 9.481], [-2.098, 1.475, 9.514], [-4.251, 0.093, 9.576], [0.026, 0.017, 9.672], [-6.332, 3.158, 11.438], [-2.216, 3.027, 11.526], [-4.224, 4.71, 11.788], [-0.061, 4.56, 11.954], [-6.172, 1.394, 13.33], [-2.783, 2.022, 13.87], [-8.248, 2.946, 14.156], [-4.308, 5.827, 14.308], [-1.248, 0.288, 15.021], [-4.819, 2.442, 15.037], [-7.167, 0.718, 15.268], [-2.22, 3.842, 15.209], [-6.376, 4.355, 15.398], [-0.065, 4.504, 17.04], [-2.934, 2.46, 17.152], [-5.628, 0.576, 17.257], [-3.025, 5.542, 17.334], [-0.13, 1.824, 17.302], [-5.558, 3.422, 17.546], [-1.479, 3.517, 19.386], [-7.14, 5.427, 19.373], [-4.19, 1.513, 19.453], [-1.425, 0.52, 19.224], [-7.195, 2.529, 19.324], [-4.226, 4.509, 19.478], [-8.532, 1.465, 21.515], [-5.806, 3.418, 21.513], [-2.674, 5.649, 21.499], [-8.544, 4.544, 21.486], [-5.75, 0.541, 21.444], [-2.827, 2.482, 21.566], [-7.038, 5.416, 23.605], [-4.389, 1.332, 23.603], [-1.398, 3.684, 23.587], [-7.164, 2.493, 23.713], [-4.317, 4.531, 23.494], [-1.459, 0.578, 23.722]]}}], "notes_on_the_results": {"notes": ["in cell 4 the two interfaces together are rich in the semiconductor's anions, as the search could choose among a face's endings and add atoms; a real contact with fewer to draw on could have another barrier", "the chemical potentials given are in the middle of the range that the two crystals allow; the search could add or remove atoms at those, as if from a reservoir, and the interface energy includes what that gained; had the two crystals been their only source, with pure elements left over, the same cells would give about 0.9 J/m², or less if those elements reacted in turn", "at electron barriers under 0.10 eV the Fermi level is inside r²SCAN's own conduction band, whose electrons may hold the barrier up"]}, "run_times": ["structure search with the learned potential PET-MAD, 5 runs (90 to 187 atoms): 634 to 1,211 s each on 16 vCPUs (AMD EPYC).", "r²SCAN relaxation in our DFT code, 2 runs (187 atoms): 489 to 967 s each on 60 vCPUs (AMD EPYC).", "r²SCAN single point in our DFT code (187 atoms): 1,382 s on 60 vCPUs (AMD EPYC).", "r²SCAN relaxation in our DFT code, 2 runs (90 to 131 atoms): 194 to 482 s each on 16 vCPUs (AMD EPYC, Intel Xeon).", "r²SCAN single point in our DFT code, 2 runs (90 to 131 atoms): 177 to 384 s each on 16 vCPUs (Intel Xeon).", "r²SCAN single point in our DFT code (187 atoms): 182 s on 60 vCPUs (AMD EPYC)."]}